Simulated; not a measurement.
{"material": "P-6m2 NbN(10-10) on P6₃/mmc ScTe(10-11)", "family": "joints between two conductors", "design": {"substrate": "ScTe", "film": "NbN P-6m2", "fit": 1}, "method": "One abrupt interface between two stoichiometric slabs in vacuum, at 0 K, with the film strained to the substrate. Indices are on the axes of each space group's standard setting. Each crystal was relaxed beforehand in r²SCAN+rVV10 in VASP. The learned potential PET-MAD ranked its faces and endings, and with D3 chose the arrangement, and but for magnetic metals and some other magnets set the film's thinning and inner displacements and each slab's far face, which DFT holds as they are. r²SCAN+rVV10 in our DFT code (PAW, 480 eV, dipole correction) relaxed up to 6 Å on each side of the interface, and the same atoms of each slab alone, for up to three pairs of endings. The values are those of the pair with the highest work of separation less the cost of its two cuts, which is the potential's less what the bare slabs gain in DFT.", "check_against_measurements": {"summary": "The works were compared with published values for 30 pairs. The 6 pairs of solid elements, whose values rest on estimated surface energies, were 0.27 J/m² off (root mean square), but the 24 of a metal on a carbide, nitride or boride, mostly measured as liquid drops and then raised by 28% (the median by which the solid metals' calculated surface energies exceed their liquids' measured surface tensions), were 1.3 J/m² too high on average, and their differences hardly beat predicting none (1.15 against 1.26 J/m²). The work functions of 41 faces, nearly all of elements, were 0.31 eV off, and 0.11 eV too low on average. Works between other compounds, and the distance, are unchecked. About a fifth of the library was added after this comparison: most of its magnets, ordered alloys and semimetals, every crystal of over 24 atoms, and those with Pr, Nd or a noble gas.", "properties": {"work of separation": {"bar": "missed, with an error in a change of 1.18 J/m², against a bar of 0.45 and 1.44 for predicting no change", "least_change_taken_as_resolved": "1.45 J/m²"}, "contact potential": {"bar": "missed, with an error in a change of 0.41 eV, against a bar of 0.30 and 0.82 for predicting no change", "least_change_taken_as_resolved": "0.45 eV"}}}, "warnings": ["Nothing tests how far the two crystals would react in time, or whether this interface could be grown. Other faces, endings or oxygen contents can give very different values."], "caution": "Some of these results are doubtful; see the notes after them.", "substrate": {"formula": "ScTe", "space_group": "P6_3/mmc", "lattice_lengths_A": [4.122, 4.122, 13.718], "face": "(10-11)", "cells_in_the_ending": 1, "outer_planes_before_relaxing": "Te, Sc at 0.7 Å, ScTe at 1.4 Å, Sc at 1.6 Å (the cut goes through a plane of Te₂, and leaves it partly filled, with Te)", "on_the_relaxed_bare_face": "each element's outermost atom lies at a depth of 0.0 Å for Te and 0.9 Å for Sc", "bare_work_function_eV": 3.63}, "film": {"formula": "NbN", "space_group": "P-6m2", "lattice_lengths_A": [2.948, 2.948, 2.873], "face": "(10-10)", "cells_in_the_ending": 1, "outer_planes_before_relaxing": "N, Nb at 0.9 Å, N at 2.6 Å", "on_the_relaxed_bare_face": "each element's outermost atom lies at a depth of 0.0 Å for N and 0.6 Å for Nb", "note": "The lattice lengths are the unstrained crystal's, and the bare levels the strained film's.", "bare_work_function_eV": 5.65}, "fit": "7 cells of NbN(10-10) on 1 of ScTe(10-11), with [1-213] along [1-210], in 58.4 Å² and 102 atoms; the film is strained by +0.9% and −2.3% in the plane and +0.5% along its normal", "values": {"work_of_separation_J_per_m2": 1.96, "shortest_distance_across_A": 2.08, "contact_potential_eV": 2.02}, "standard_errors": {}, "definitions": {"work_of_separation_J_per_m2": "The energy to part the interface into two relaxed slabs, with the film still strained.", "shortest_distance_across_A": "The shortest distance between an atom of the substrate and one of the film.", "contact_potential_eV": "The film's work function less the substrate's, on the bare faces that join."}, "search": ["the learned potential PET-MAD, with D3's dispersion, relaxed 32 placings of 2 pairs of endings, and has a work of separation of 2.29 J/m² for this one", "ScTe ends, before relaxing and in one cell of its face, in Te, Sc at 0.7 Å, ScTe at 1.4 Å, Sc at 1.6 Å (the cut goes through a plane of Te₂, and leaves it partly filled, with Te)", "NbN ends, before relaxing and in one cell of its face, in N, Nb at 0.9 Å, N at 2.6 Å"], "other_endings": [], "bonding": "shortest distance across 2.08 Å (N–Sc, the film's atom first); contacts within 1.17 times their covalent radii and 0.7 Å of both atoms' shortest: N–Sc 13.7 per nm² at 2.08–2.47 Å", "structure": {"cell_A": [[4.122, 0.0, 0.0], [-2.061, 14.175, 0.0], [0.0, 0.0, 40.32]], "symbols": "Te Te Sc Sc Te Sc Sc Te Te Te Sc Sc Te Sc Sc Te Te Te Sc Sc Te Sc Sc Te Te Te Sc Sc Te Sc Sc Te Nb N Nb N Nb N Nb N Nb N Nb N Nb N Nb N Nb N Nb N Nb N Nb N Nb N Nb N Nb N Nb N Nb N Nb N Nb N Nb N Nb N Nb N Nb N Nb N Nb N Nb N Nb N Nb N Nb N Nb N Nb N Nb N Nb N Nb N Nb N", "substrate_atoms": 32, "positions_from_the_learned_potential_A": [[2.06, 3.79, 7.33], [-0.0, 7.68, 7.61], [2.06, 9.55, 8.61], [0.0, 2.79, 9.01], [-0.0, 11.61, 8.83], [2.06, 6.14, 9.06], [2.06, 13.28, 10.02], [2.06, 1.17, 10.46], [-0.0, 4.9, 10.81], [2.06, 8.41, 11.15], [0.0, 10.5, 11.62], [2.06, 3.51, 12.38], [2.06, 12.32, 12.59], [0.0, 7.02, 12.7], [2.06, 0.08, 13.27], [0.0, 2.12, 13.97], [2.06, 5.74, 14.26], [-0.0, 9.36, 14.55], [2.06, 11.39, 15.25], [-0.02, 4.58, 16.32], [-0.01, 13.11, 16.02], [2.08, 8.1, 16.13], [-0.02, 0.8, 16.41], [2.03, 2.68, 17.09], [0.03, 7.15, 17.83], [2.06, 10.51, 18.49], [-0.01, 12.49, 20.14], [1.89, 6.14, 20.15], [-0.01, 0.2, 19.16], [0.03, 8.94, 20.16], [2.0, 2.23, 20.15], [-0.09, 4.21, 19.29], [-1.05, 13.59, 32.99], [1.01, 1.43, 32.12], [-0.02, 0.42, 30.44], [-0.02, 2.45, 29.57], [-1.05, 13.58, 27.86], [1.01, 1.43, 27.0], [-0.02, 0.41, 25.3], [-0.01, 2.45, 24.47], [3.08, 1.42, 22.78], [1.07, 1.48, 21.98], [1.01, 3.46, 32.99], [1.01, 5.48, 32.12], [-0.02, 4.47, 30.44], [-0.02, 6.5, 29.57], [1.01, 3.46, 27.86], [1.01, 5.48, 27.0], [-0.01, 4.48, 25.3], [-0.01, 6.5, 24.43], [3.11, 5.47, 22.74], [1.1, 5.5, 21.98], [3.07, 1.44, 32.99], [3.07, 3.46, 32.12], [2.04, 2.45, 30.44], [2.04, 4.47, 29.57], [3.07, 1.43, 27.86], [3.07, 3.46, 27.0], [2.05, 2.44, 25.31], [2.06, 4.48, 24.46], [1.02, 3.45, 22.76], [3.02, 3.39, 22.0], [1.01, 7.51, 32.99], [1.01, 9.53, 32.12], [-0.02, 8.52, 30.44], [-0.02, 10.55, 29.57], [1.01, 7.51, 27.86], [1.01, 9.53, 27.0], [-0.02, 8.52, 25.28], [-0.03, 10.54, 24.43], [-1.08, 9.55, 22.72], [0.96, 9.54, 21.91], [3.07, 5.49, 32.99], [-1.05, 7.51, 32.12], [2.04, 6.5, 30.44], [2.04, 8.52, 29.57], [3.07, 5.48, 27.86], [-1.05, 7.51, 27.0], [2.05, 6.5, 25.29], [2.04, 8.52, 24.43], [1.02, 7.51, 22.69], [-1.05, 7.51, 21.71], [1.01, 11.56, 32.99], [1.01, 13.58, 32.12], [-0.02, 12.57, 30.44], [2.04, 0.42, 29.57], [1.01, 11.56, 27.86], [1.01, 13.58, 27.0], [-0.02, 12.56, 25.3], [2.04, 0.41, 24.46], [-1.06, 13.59, 22.74], [0.93, 13.54, 21.94], [-1.05, 9.54, 32.99], [-1.05, 11.56, 32.12], [2.04, 10.55, 30.44], [2.04, 12.57, 29.57], [-1.05, 9.53, 27.86], [-1.05, 11.56, 27.0], [2.04, 10.54, 25.29], [2.04, 12.57, 24.44], [1.01, 11.55, 22.73], [-1.0, 11.6, 21.88]], "relaxed_positions_A": [[2.06, 3.79, 7.33], [-0.0, 7.68, 7.61], [2.06, 9.55, 8.61], [0.0, 2.79, 9.01], [-0.0, 11.61, 8.83], [2.06, 6.14, 9.06], [2.06, 13.28, 10.02], [2.06, 1.17, 10.46], [-0.0, 4.9, 10.81], [2.06, 8.41, 11.15], [0.0, 10.5, 11.62], [2.06, 3.51, 12.38], [2.06, 12.32, 12.59], [0.0, 7.02, 12.7], [2.06, 0.08, 13.27], [0.0, 2.12, 13.97], [2.06, 5.74, 14.26], [0.0, 9.36, 14.55], [2.06, 11.39, 15.25], [-0.02, 4.64, 16.34], [-0.01, 13.11, 16.06], [2.07, 8.0, 16.05], [-0.01, 0.84, 16.43], [2.03, 2.73, 17.1], [0.01, 7.23, 17.84], [2.09, 10.61, 18.6], [-0.03, 12.49, 20.13], [1.86, 6.23, 20.11], [-0.02, 0.28, 19.24], [0.13, 8.96, 20.16], [1.99, 2.29, 20.15], [-0.11, 4.27, 19.36], [-1.03, 13.6, 33.01], [1.03, 1.44, 32.14], [-0.0, 0.43, 30.47], [-0.0, 2.45, 29.59], [-1.03, 13.59, 27.89], [1.03, 1.44, 27.03], [0.0, 0.42, 25.33], [0.0, 2.45, 24.47], [3.1, 1.42, 22.78], [1.1, 1.49, 22.03], [1.03, 3.47, 33.01], [1.03, 5.49, 32.14], [-0.0, 4.48, 30.47], [-0.0, 6.5, 29.59], [1.03, 3.47, 27.89], [1.03, 5.49, 27.03], [-0.0, 4.48, 25.32], [-0.01, 6.51, 24.44], [3.12, 5.49, 22.74], [1.12, 5.52, 22.01], [3.09, 1.44, 33.01], [3.09, 3.47, 32.14], [2.06, 2.45, 30.47], [2.06, 4.48, 29.59], [3.09, 1.44, 27.89], [3.09, 3.46, 27.03], [2.06, 2.45, 25.33], [2.07, 4.49, 24.46], [1.03, 3.47, 22.78], [3.01, 3.38, 22.05], [1.03, 7.52, 33.01], [1.03, 9.54, 32.14], [-0.0, 8.53, 30.47], [-0.0, 10.55, 29.59], [1.03, 7.52, 27.89], [1.03, 9.54, 27.03], [-0.0, 8.53, 25.31], [-0.01, 10.55, 24.46], [-1.06, 9.56, 22.76], [0.98, 9.56, 21.97], [3.09, 5.5, 33.01], [-1.03, 7.52, 32.14], [2.06, 6.5, 30.47], [2.06, 8.53, 29.59], [3.09, 5.49, 27.89], [-1.03, 7.51, 27.03], [2.06, 6.51, 25.31], [2.07, 8.53, 24.44], [1.03, 7.53, 22.71], [-1.04, 7.53, 21.79], [1.03, 11.57, 33.01], [1.03, 13.59, 32.14], [-0.0, 12.58, 30.47], [2.06, 0.43, 29.59], [1.03, 11.57, 27.89], [1.03, 13.59, 27.03], [-0.0, 12.58, 25.33], [2.06, 0.42, 24.47], [-1.04, 13.59, 22.76], [0.94, 13.52, 22.0], [-1.03, 9.54, 33.01], [-1.03, 11.57, 32.14], [2.06, 10.55, 30.47], [2.06, 12.58, 29.59], [-1.03, 9.54, 27.89], [-1.03, 11.56, 27.03], [2.06, 10.55, 25.32], [2.06, 12.58, 24.46], [1.04, 11.56, 22.77], [-0.97, 11.62, 21.94]], "largest_force_eV_per_A": 0.072}, "notes_on_the_results": {"warnings": ["The joined cell has rearranged, moving an atom of Te in ScTe by 1.6 Å, and another search could end elsewhere."]}, "run_times": ["structure search with the learned potential PET-MAD and D3 (102 atoms): 164 s on 16 vCPUs (AMD EPYC).", "r²SCAN+rVV10 relaxation of a slab in our DFT code, 3 runs (32 to 102 atoms): 94 to 644 s each on 16 vCPUs (Intel Xeon).", "r²SCAN+rVV10 single point of a slab in our DFT code, 3 runs (32 to 102 atoms): 71 to 154 s each on 16 vCPUs (Intel Xeon)."]}